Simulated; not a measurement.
{"formula": "PbAl2S4", "space_group": "Cccm", "property": "elastic stiffness", "method": {"name": "r²SCAN, from the stresses under strains of about 1% with the atoms relaxed, at 0 K", "program": "dft", "known_error": "In our tests of r²SCAN on semiconductors and insulators without moments, the bulk modulus was typically 6% from the measured one (167 crystals), and the shear modulus 4%, mostly too high (57)."}, "notes": ["The constants are the independent ones, in Voigt's notation, with x along a and y in the plane of a and b.", "The first three moduli are a polycrystal's, as Hill's means of Reuss's and Voigt's bounds, and they give the sound speeds and the Debye temperature. The hydrostatic bulk modulus is a single crystal's, in the limit of zero pressure. The minimum conductivity is Cahill's estimate of what vibrations alone would carry in the same solid fully disordered, at high temperature, and isn't the crystal's.", "An elastically stable crystal can still have unstable vibrations.", "The values leave out spin–orbit coupling.", "The remaining notes are on the crystal's structure and ground state.", "A real form can lie above another if it is made at high pressure or temperature. DFT can also misrank two forms, as r²SCAN puts rutile above anatase, and hcp Co above bcc.", "The gap in r²SCAN is typically 20 to 30% too narrow, by our tests.", "With spin–orbit coupling a gap in r²SCAN is usually too narrow, so it needn't be nearer the real one than the gap without."], "values": {"bulk_modulus_GPa": 40.2, "shear_modulus_GPa": 23.1, "young_modulus_GPa": 58.2, "poisson_ratio": 0.26, "elastically_stable": true, "elastic_constants_GPa": {"C11": 127, "C12": 20.4, "C13": 23.2, "C22": 54.6, "C23": 21.9, "C33": 68.4, "C44": 14.3, "C55": 20.4, "C66": 27.7}, "density_g_per_cm3": 3.95, "hydrostatic_bulk_modulus_GPa": 38.1, "bulk_modulus_bounds_GPa": [38.1, 42.3], "shear_modulus_bounds_GPa": [21.5, 24.8], "universal_anisotropy_index": 0.89, "bulk_over_shear_modulus": 1.74, "young_moduli_along_x_y_z_GPa": [116, 46.2, 57.7], "longitudinal_sound_speed_km_per_s": 4.24, "transverse_sound_speed_km_per_s": 2.42, "mean_sound_speed_km_per_s": 2.69, "debye_temperature_K": 280, "minimum_lattice_thermal_conductivity_W_per_m_K": 0.62}, "measured": ["Measured on PbAl2S4 (tetragonal): density 4.17 g/cm³ (directly measured, not X-ray).", "Measured on PbAl2S4 (tetragonal): density 4.08 g/cm³ (X-ray density)."], "structure": {"cell": {"a": 5.94, "b": 10.487, "c": 10.517}, "sites": [["Pb", "4a", 0, 0, 0.25], ["Al", "8l", 0.0011, 0.2611, 0], ["S", "8k", 0.25, 0.25, 0.1626], ["S", "8l", 0.2329, 0.912, 0]], "relaxed_in": "r²SCAN", "starting_structure": "a calculated one from the Materials Project"}, "ground_state": {"method": "r²SCAN", "program": "dft", "energy_above_hull_meV_per_atom": 12, "magnetic_order": "none"}, "notes_on_the_results": {"notes": ["The remaining notes are on the crystal's structure and ground state.", "The crystal lies 12 meV per atom above another structure of this formula, one built by analogy with a form of SrAl₂S₄, in space group Fddd."]}, "run_times": {"this_property": ["r²SCAN relaxation in a fixed cell for the elastic constants, 7 runs (14 atoms, 75 k-points): from 9 s (2 steps) to 18 s (7 steps) on 16 vCPUs (AMD EPYC), summing to 97 s."]}}